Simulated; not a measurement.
{"formula": "Bi2SeCl2", "space_group": "C2/m", "property": "refractive index and optical absorption", "method": {"name": "r²SCAN with spin–orbit coupling, by independent particles, with the shift that would give HSE06's gap without the coupling, and without excitons, local fields or phonons", "program": "dft", "known_error": "In our tests it missed 15 measured gaps of compounds of Tl, Pb or Bi by 0.4 eV on average, mostly too low, and eight refractive indices were 4% too high."}, "notes": ["Each transition is smeared by 0.1 eV, which limits how well an onset is placed.", "The remaining notes are on the crystal's structure and ground state.", "Without spin–orbit coupling, the gap in r²SCAN+rVV10 of a compound of Pb, Bi or Po can be far wider than the real one, as it is in PbTe and Bi₂Te₃.", "With spin–orbit coupling a gap in r²SCAN+rVV10 is usually too narrow, so it needn't be nearer the real one than the gap without."], "caution": "Some of these results are doubtful; see the notes after them.", "structure": {"cell": {"a": 17.085, "b": 4.255, "c": 8.63, "beta": 104.65}, "sites": [["Bi", "4i", 0.1264, 0, 0.4564], ["Bi", "4i", 0.3165, 0, 0.0555], ["Se", "4i", 0.2822, 0, 0.3553], ["Cl", "4i", 0.0499, 0, 0.6982], ["Cl", "4i", 0.3958, 0, 0.7817]], "relaxed_in": "r²SCAN+rVV10", "starting_structure": "a calculated one from the Alexandria database"}, "values": {"refractive_index_at_long_wavelengths": 4.06, "electronic_permittivity": 16.5, "refractive_index_at_589_nm": 3.09, "refractive_index_at_589_nm_by_polarisation": {"along b": 2.78, "at 21° from a": 3.14, "at 36° from c": 3.34}, "birefringence_at_long_wavelengths": 2.074, "birefringence_at_589_nm": 0.551, "abbe_number": null, "onset_of_direct_absorption_at_1_per_μm_eV": 0.41, "onset_above_band_gap_eV": 0.13, "onset_of_direct_absorption_at_10_per_μm_eV": 0.55, "direct_absorption_at_589_nm_per_μm": 12, "efficiency_of_an_ideal_solar_cell_0.5_μm_thick_by_direct_absorption_percent": 4.3}, "ground_state": {"method": "r²SCAN+rVV10", "program": "dft", "energy_above_hull_meV_per_atom": 47, "magnetic_order": "none"}, "notes_on_the_results": {"notes": ["Every transition is moved up by 0.26 eV, which without the coupling would make the least direct gap 1.26 eV, as in HSE06. The coupling narrows r²SCAN's least direct gap by 0.84 eV, to 0.16 eV, which the shift makes 0.41 eV. It narrows r²SCAN's band gap by 0.85 eV, and the same change turns the 1.14 eV in HSE06 into 0.29 eV.", "All polarisations reach 1 per μm together, at 0.41 eV.", "Up to 7 eV, the mean ε₂, smoothed by 0.1 eV, has peaks of 13 at 0.6 eV, 11 at 3.7 eV and 8.9 at 5.1 eV.", "Light of 589 nm lies above the direct gap, so the index there is the real part of a complex one, which we haven't tested and which can change fast with the wavelength. The mean index rises by 0.3082 from 656 to 486 nm, for an Abbe number of 6.8, which doesn't count, since the crystal absorbs at or near those wavelengths.", "Sunlight (AM1.5G) offers 69.0 mA/cm² above the band gap of 0.29 eV, of which a film 500 nm thick on a mirror, with no reflection at its front, absorbs 66.8 by direct transitions. With only the radiative loss of a perfect absorber with that gap, a film's efficiency would be 4.3%. That is as uncertain as the absorption near the edge.", "Without the coupling, by the same functional and shift, absorption would reach 1 per μm at 1.64 eV, which is 0.50 eV above its band gap of 1.14 eV; the spread between polarisations would be 0.16 eV; at 589 nm the absorption would be 5.0 per μm and the index 3.41; a film's efficiency would be 19.8%.", "The shift exceeds the unshifted direct gap with the coupling, so the strength of the absorption near the edge is uncertain.", "HSE06's own gap with the coupling is 0.05 eV, where this spectrum takes 0.29.", "The remaining notes are on the crystal's structure and ground state.", "Spin–orbit coupling takes the ground state's density of states at the Fermi level from 0.00 to 0.02 per eV per atom."]}, "run_times": {"this_property": ["r²SCAN single point, 2 runs (10 atoms): 14 s (36 k-points) and 27 s (135 k-points) on 4 vCPUs (Intel Xeon).", "r²SCAN single point with band energies (10 atoms, 36 k-points, bands at 66 k-points): 12 s on 16 vCPUs (Intel Xeon).", "r²SCAN single point with band energies (10 atoms, 36 k-points, bands at 25 k-points): 15 s on 4 vCPUs (Intel Xeon).", "HSE06 single point with band energies (10 atoms, 80 k-points, bands at 4 k-points): 35 s on 32 vCPUs (Intel Xeon).", "r²SCAN+SOC single point with band energies (10 atoms, 36 k-points, with a search for the band edges over many further k-points): 13 s on 16 vCPUs (Intel Xeon).", "r²SCAN+SOC ground state and band symmetries (10 atoms, 144 k-points): 2.1 min on 16 vCPUs (Intel Xeon).", "r²SCAN+SOC single point with independent-particle optics (10 atoms, 135 k-points, 1,080-point k-mesh for the optics, 228 bands): 13 min on 16 vCPUs (Intel Xeon).", "r²SCAN single point with independent-particle optics (10 atoms, 135 k-points, 1,080-point k-mesh for the optics, 114 bands): 77 s on 16 vCPUs (Intel Xeon).", "r²SCAN single point with independent-particle optics (10 atoms, 60 k-points, 30-point k-mesh for the optics, 114 bands, k·p interpolation between the k-points): 79 s on 4 vCPUs (Intel Xeon).", "Together these used 4.9 vCPU-hours."]}}